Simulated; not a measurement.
{"film": "amorphous In–Ga–Zn oxide (In:Ga:Zn = 2:2:1)", "defect": "one added H", "series": "Added H atoms in amorphous In–Ga–Zn oxide (In:Ga:Zn = 2:2:1), from site to site", "method": "Plane-wave PAW DFT in our DFT code, at the one k-point (¼, ¼, ¼) and at the film's own fixed lattice. r²SCAN found the structures, with the middle of a smooth cutoff at 330 eV in the searches and then at 540 eV. HSE06, DD-PBE0 and HISS are single points at those structures, at 510 eV. DD-PBE0 has 1/ε∞ = 0.278 of exact exchange, by the film's calculated ε∞, and HISS is a double range-separated hybrid. An even number of electrons was relaxed without spin, and then tested for a lower magnetic state in r²SCAN, but in the hybrids only at saddles with a narrow gap. \"HSE06, relaxed\" is no single point, but has each structure converged again in HSE06. At each charge DFT relaxed starting structures about the site, and for a full shell that stayed there a learned potential proposed more. The lowest form at the site was taken, which needn't be the lowest in the cell. Where hops were searched, it then settled, step by step, into any lower minimum that it reaches with its electrons kept, either over less than 0.2 eV or, if that minimum is no hop away, by a way no higher than its lowest hop. Values are for the settled form unless they say otherwise. H was searched throughout one sphere, of radius 3.5 Å about an O, so its forms lie at different places. At +1 it's a hydroxyl. At −1 it was searched as H⁻ on metal, and separately as a hydroxyl beside two electrons that metals trap within 4.2 Å of the H, and a level takes the lower of those in each method unless it says otherwise. That second search mostly began by drawing two metals together as the O between them made way. It had no learned potential, hops or settling, so how fast its form arises is unknown, and charge 0 wasn't started from it. A formation energy has the Fermi level at the conduction edge, counts O from ½O₂ and H from ½H₂ at rest, and has Kumagai and Oba's correction for a charge's images. A level (q/q′) is the Fermi level at which those charges tie. Levels are counted from the same method's conduction edge in the perfect cell, with its atoms at rest, so a negative one is in the gap and a positive one in the band. That edge is at Γ, from a 2×2×2 mesh. Electrons that spread over more than a quarter of the atoms are the band's, and give no value. Atoms' shares and charges, lengths and harmonic wavenumbers are r²SCAN's. A free energy adds the ideal gas and three modes for each atom that comes or goes, and no other change in the film's vibrations or edges. To see whether the glass itself had relaxed, each full shell's form was undone, with any missing O put back in the best of up to 25 holes. A form one hop away wasn't, and may include such a gain. It's the end of one of the lowest few hops, and others may end lower. In, Ga and Zn count as bonded to O within 2.65, 2.35 and 2.5 Å, and to H within 2.45, 2.2 and 2.25. A bond to O is broken or made if it passes that by 0.15 Å on both sides. Coordinates are in Å from the O, the vacant site, the H or the middle of two H.", "film's_making": "The film is modelled by 8 cubic, periodic and stoichiometric cells of 168 atoms, with no surface and no hydrogen of their own. A learned potential cooled each from a melt, at 10 K/ps from 1,900 to 700 K, at no pressure. r²SCAN relaxed the cells to zero pressure, though a cube keeps a shear stress of about 1 GPa, and aged them: it put a vacancy (neutral, and +2) or a proton at each O, or a hydride beside each metal atom, relaxed, undid that and relaxed again, and kept any form that was over 0.04 eV lower with no O–O or metal–metal bond. A wider search can still find lower ones. A sputtered or ALD film isn't made so, and its structure may differ.", "known_errors": "At 34 sites r²SCAN's search was repeated with twice the effort and another seed. Of their 60 forms, 49 kept their energy within 0.05 eV. Seven came out lower, by up to 0.4 eV (about 30% of r²SCAN's gap), and four higher, by up to 0.75. Forms in five compositions were relaxed again in cells eight times as large, in r²SCAN at the lower cutoff and with no new search. Some bare vacancies then gave their electrons to the band, and fell by 0.4 to 1.5 eV (30% of r²SCAN's gap or more), so the small cell can hold forms that a film wouldn't. They were all three neutral ones whose filled level lay within 0.3 eV of the conduction edge, three of 13 from there to 0.7, and seven of nine at +1 within 0.6, but none of 13 deeper forms. With electrons kept at the defect, 39 levels moved by 0.05 eV (root mean square; 4% of that gap), and 81 formation energies by 0.06, but 20 others, in which more than five atoms move over 0.5 Å, by 0.18 (15%). At the same structures, 16 r²SCAN levels differed in VASP by 0.04 eV, and 40 formation energies by 0.07 (root mean squares; 3 and 5% of the gap). From each method's conduction edge, 29 levels lay on average 0.57 eV higher in r²SCAN than in the RPA with G₀W₀'s edge, and 0.40 higher in HSE06 (19 and 14% of G₀W₀'s gap). DD-PBE0's and HISS's differed from the RPA's by 2 and 5% of it (root mean squares), though their gaps are 17% wider. Those tests were made before the hydroxyl was searched at −1. With about twice the starts its energy stayed within 0.05 eV at 17 of 24 sites, fell at six, by up to 0.3 eV (about 25% of r²SCAN's gap), and rose at one, by 0.4. A site then also starts from the whole cell's other minima, which lowered about one in eight, by a median of 0.3 eV and up to 1.2. Others may be missed by as much. In cells eight times as large, 20 forms with two electrons trapped beside one H were relaxed again too. Five of the nine whose filled level lay over r²SCAN's conduction edge or within 0.3 eV of it gave them to the band, but none of 11 deeper ones. With their electrons kept, their levels moved by 0.05 eV (root mean square; 3% of r²SCAN's gap). With the hydroxyl, 13 r²SCAN levels differed in VASP by 0.02 eV (2% of the gap), and 11 lay on average 0.57 eV over the RPA's, HSE06's 0.36 over, DD-PBE0's 0.04 under and HISS's 0.06 over (19, 12, 1 and 2% of G₀W₀'s gap). The correction for images puts its whole charge at the H, which by a model of two point charges lowers its level by about 0.02 eV.", "lab_check": "We found no measured thermodynamic level or formation energy of this defect in an amorphous film, so those and their trends with composition are unchecked. r²SCAN and HSE06 make H a shallow donor in crystalline ZnO, In₂O₃ and β-Ga₂O₃, as H or muonium is observed to be, while DD-PBE0 and HISS put its (+1/−1) level 0.3 eV under β-Ga₂O₃'s conduction edge. In dense amorphous InGaZnO₄ each method makes the lowest H⁺ stabler than the lowest H⁻ up to the conduction edge, in all eight cells, and in HSE06 no neutral atom was stable at any of 58 sites, as measured carriers and muons imply. A hydroxyl beside two trapped electrons, which was searched after that check, is stabler than the cell's lowest H⁺ at the edge in one of them in DD-PBE0 and HISS, and in none in r²SCAN or HSE06. With no bar set, H⁻'s filled level there (at the 50 or so sites where it stood out from the valence band) was on average 27% shallower in HSE06 than a measured state that grows with H but may be OH's, and 3 to 6% deeper in HISS and DD-PBE0. Five of hydrogen's harmonic wavenumbers in crystalline ZnO and In₂O₃ were 5.3% from measured ones in r²SCAN (root mean square, with the stretches' anharmonicity taken out), which just misses our bar of 5%. HSE06's gap of amorphous InGaZnO₄ is 21% under measured ones, and DD-PBE0's and HISS's are 8 to 9% over.", "cell": {"atoms": "In28 Ga28 Zn14 O98", "side_Å": 13.03, "film's_density_g/cm³": 5.88}, "site": "cell 6, site 84, an O that was chosen at random, apart from its cell's others", "cell's_gap_eV": {"r²SCAN": 1.48, "HSE06": 2.6, "DD-PBE0": 3.57, "HISS": 3.51, "HSE06, relaxed": 2.67}, "calculated_static_permittivity_in_the_correction": 12.5, "charges": [{"charge": "+1", "starting_structures": "55, of which 18 went to another place or bonding", "hydrogen_is": "a hydroxyl", "hydrogen": [{"nearest_O_Å": 0.986, "next_O_Å": 1.69, "between_those_O_Å": 2.63, "nearest_O's_metals": "Ga at 1.83 Å (4 O), In at 2.18 Å (5 O)", "Bader_charge_e": 0.63}], "from_the_chosen_site_Å": 3.29, "film's_change": {"furthest_move": "Ga by 1.03 Å", "move_over_0.5_Å": "1 Ga", "bonds_broken": "1 Ga–O", "bonds_made": "1 Ga–O"}, "atoms_within_3.5_Å_xyz": "H 0.00 0.00 0.00; O 0.47 -0.51 0.70; O -0.41 0.56 -1.54; Ga -0.75 -1.49 1.65; Ga 0.87 -0.66 -2.23; Zn 0.56 2.25 -1.19; In 2.16 0.56 1.57; O 2.10 1.76 -0.06; O -2.21 -1.80 0.60; O 0.23 -2.35 -1.82; Zn -1.56 -2.55 -1.08; O 2.60 -0.59 -1.78; O -1.38 -0.53 3.07", "H's_wavenumbers_cm⁻¹": [3268, 1145, 818], "formation_energy_eV": {"r²SCAN": -0.79, "HSE06": -0.58, "DD-PBE0": -0.17, "HISS": -0.2, "HSE06, relaxed": -0.53}, "of_which_the_images'_correction_in_r²SCAN_eV": 0.12, "to_add_for_a_free_energy_eV": {"for its H, against 0.05 bar of H₂": {"250 °C": 0.57}}}, {"charge": "0", "searched_without": "any start from the hydroxyl beside trapped electrons, which with one electron may be a form too, and the lowest", "starting_structures": "2, of which 1 trapped their charge elsewhere in the film and 1 gave electrons to the conduction band", "no_form": "r²SCAN found none here, and the hybrids weren't tried."}, {"charge": "−1", "searched_as": "H⁻ on metal", "starting_structures": "45, of which 8 went to another place or bonding and 10 gave electrons to the conduction band", "hydrogen_is": "H on metal", "hydrogen": [{"nearest_O_Å": 2.353, "its_metals": "Ga at 1.54 Å (3 O)", "Bader_charge_e": -0.4}], "from_the_chosen_site_Å": 3.37, "film's_change": {"furthest_move": "O by 1.27 Å", "move_over_0.5_Å": "2 O", "bonds_broken": "1 In–O, 1 Ga–O and 1 Zn–O", "bonds_made": "2 In–O and 1 Ga–O"}, "atoms_within_3.5_Å_xyz": "H 0.00 0.00 0.00; Ga -0.63 -0.98 -0.99; O -1.32 1.93 0.26; Ga -1.46 0.87 1.85; O 0.78 -2.07 -1.37; In 1.01 2.37 0.58; O 0.30 1.33 2.29; O 2.39 1.14 -0.42; O -1.60 -0.92 2.23; O -1.22 -0.24 -2.65; O -2.27 -1.73 -0.71; In 2.51 -0.87 -1.36; In -1.17 1.98 -2.10; O 1.64 0.39 -2.88; O 0.69 2.90 -1.66", "H's_wavenumbers_cm⁻¹": [2042, 740, 552], "formation_energy_eV": {"r²SCAN": 0.93, "HSE06": 0.82, "DD-PBE0": 0.39, "HISS": 0.41, "HSE06, relaxed": 0.79}, "of_which_the_images'_correction_in_r²SCAN_eV": 0.12, "to_add_for_a_free_energy_eV": {"for its H, against 0.05 bar of H₂": {"100 °C": 0.32}}}, {"charge": "−1", "searched_as": "a hydroxyl beside two trapped electrons", "starting_structures": "94, of which 32 gave electrons to the conduction band, 30 went to another place or bonding and 4 trapped their charge elsewhere in the film", "hydrogen_is": "a hydroxyl", "hydrogen": [{"nearest_O_Å": 0.972, "next_O_Å": 2.03, "between_those_O_Å": 2.75, "nearest_O's_metals": "Ga at 1.88 Å (4 O), In at 2.13 Å (5 O)", "Bader_charge_e": 0.61}], "trapped_electrons": {"of_the_highest_filled_level": "Ga with 3 O has 24% (and gains 0.67 e), In with 4 O has 17% (and gains 0.46 e)", "closest_of_those_metals": "Ga–In at 2.57 Å, against 2.99 in the perfect film"}, "from_the_chosen_site_Å": 2.16, "film's_change": {"furthest_move": "O by 1.38 Å", "move_over_0.5_Å": "4 O and 1 Ga", "bonds_broken": "1 In–O, 1 Ga–O and 1 Zn–O", "bonds_made": "1 In–O and 1 Ga–O"}, "atoms_within_3.5_Å_xyz": "H 0.00 0.00 0.00; O -0.93 -0.13 -0.24; O 1.20 -1.17 1.15; Ga -1.16 -1.97 -0.54; In -1.98 1.63 -0.85; O -0.09 2.68 -0.81; O 0.33 1.32 2.53; Ga 1.98 0.29 2.07; O 0.43 -2.55 -1.27; In -1.59 0.26 2.42; Ga 1.86 -2.24 -0.18; O 2.50 1.75 1.04; In 0.68 2.97 1.13; O -2.42 1.84 1.14; O -1.54 -2.95 0.91", "H's_wavenumbers_cm⁻¹": [3630, 1002, 601], "trapped_electrons'_Kohn–Sham_level_eV": {"r²SCAN": -0.53, "HSE06": -1.18, "DD-PBE0": -2.05, "HISS": -1.75, "HSE06, relaxed": -1.27}, "formation_energy_eV": {"r²SCAN": 0.91, "HSE06": 0.73, "DD-PBE0": 0.34, "HISS": 0.54, "HSE06, relaxed": 0.7}, "of_which_the_images'_correction_in_r²SCAN_eV": 0.07, "relaxed_at_+1,_in_r²SCAN_at_the_lower_cutoff": {"over_the_form_given_at_+1_eV": 0.2, "film's_furthest_atom_from_its_first_place_Å": 1.05}}], "level_(+1/−1)_from_the_conduction_edge_eV": {"r²SCAN": 0.85, "HSE06": 0.66, "DD-PBE0": 0.26, "HISS": 0.3, "HSE06, relaxed": 0.61}, "that_level_with_each_form_at_−1_eV": {"searched as H⁻ on metal": {"r²SCAN": 0.86, "HSE06": 0.7, "DD-PBE0": 0.28, "HISS": 0.3, "HSE06, relaxed": 0.66}, "searched as a hydroxyl beside two trapped electrons": {"r²SCAN": 0.85, "HSE06": 0.66, "DD-PBE0": 0.26, "HISS": 0.37, "HSE06, relaxed": 0.61}}, "stable_charge_at_the_conduction_edge,_before_any_hop": {"r²SCAN": "+1", "HSE06": "+1", "DD-PBE0": "+1", "HISS": "+1", "HSE06, relaxed": "+1"}, "those_methods_agree_on_it": true, "notes": ["In the first form at −1, the film doesn't go back once the defect is undone, but in r²SCAN stays 0.98 eV over where it began.", "In the second form at −1, a start whose charge was trapped further off, and so doesn't count as this defect's, lay 0.4 eV lower in the search."], "note_on_the_runs": "A run of rough relaxations has up to four, with the time of all and the steps of the longest.", "run_times": ["rough r²SCAN relaxations of a search, in our DFT code, 31 runs (168 to 169 atoms): 37 to 522 s each on 8 vCPUs (AMD EPYC).", "relaxations with a learned potential, and not DFT, 2 runs (169 atoms): 7 to 8 s each on one shared H100.", "r²SCAN relaxation and single point, in our DFT code, 5 runs (168 to 169 atoms): 160 to 297 s each on 8 vCPUs (AMD EPYC, Intel Xeon).", "single points in HSE06, DD-PBE0, HISS, with the search for lower states, in our DFT code, 3 runs (168 to 169 atoms): 38 to 51 s each on one H200.", "HSE06 relaxation and single point, in our DFT code, 3 runs (168 to 169 atoms): 21 to 32 s each on one H200.", "r²SCAN force constants by finite differences, in our DFT code, 3 runs (169 atoms): 265 to 1,133 s each on 8 vCPUs (AMD EPYC, Intel Xeon).", "the molecule H₂ in each method, in our DFT code (2 atoms): 50 s on one H200.", "rough r²SCAN relaxations of a search, in our DFT code, 26 runs (168 to 169 atoms): 229 to 2,429 s each on 4 vCPUs (AMD EPYC, Intel Xeon).", "single points in HSE06, DD-PBE0, HISS, with the search for lower states, in our DFT code (169 atoms): 84 s on one H100.", "HSE06 relaxation and single point, in our DFT code (169 atoms): 38 s on one H100.", "single points in r²SCAN, HSE06, DD-PBE0, HISS, with the search for lower states, in our DFT code (168 atoms): 126 s on one H200.", "single points in HSE06, with the search for lower states, in our DFT code (168 atoms): 36 s on one H200."]}